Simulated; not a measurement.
{"formula": "ZrAg4", "space_group": "I4/m", "property": "orbital make-up of the electronic states", "method": {"name": "r²SCAN, with Löwdin's projections of the states", "program": "our DFT code", "known_error": "In our tests on 61 crystals, our DFT code and VASP agreed within 0.05 eV on a centre and 1 point on a share nine times in ten, but another choice of orbitals often changes a share by 10 to 60% of itself, and typically moves a centre by 0.1 eV, or by 0.3 for an early metal's d and 0.7 for a metal's p."}, "notes": ["Our DFT code projects the states on free atoms' orbitals, made orthogonal by Löwdin's method, and our own script averages over energy, so counts and shares are approximate.", "A shell's centre is the mean energy of the middle 80% of its filled states, over all its element's atoms, and its marks are the means around their 10% and 90% points. Its count includes its share of the bonds, so a formally empty shell has one too.", "Energies are from the Fermi level, and states are counted down to −12 eV, or −17 for Zr 4d. A shell may have gaps between its marks, so its centre is a mean and needn't be a level. Weight in a distant band can pull a mark far out, and the centre too.", "Densities of states are of both spins, and are converged to about 5%, except beside narrow peaks and in dips. Those at the Fermi level are averaged over about 0.1 eV, so beside a steep edge they take in its tail.", "The rest of the states lies in shells that aren't named, such as most elements' outer s, or in no orbital, as between the atoms. Most metals' empty p shells aren't projected on, so their neighbours' counts and shares take in part of that weight."], "caution": "The crystal's structure or ground state is in some doubt; see the notes after the results.", "values": {"filled_shells": {"Zr 4d": {"electrons_per_atom": 3.3, "centre_eV": -2.6, "lower_mark_eV": -6.4, "upper_mark_eV": -0.5}, "Ag 4d": {"electrons_per_atom": 9.8, "centre_eV": -5.57, "lower_mark_eV": -6.7, "upper_mark_eV": -4.4}}, "states_at_the_fermi_level_per_eV_per_atom": 0.37, "mean_states_per_eV_per_atom_in_ranges_from_the_fermi_level": {"−1.5 to 0 eV": 0.32, "−0.3 to 0 eV": 0.21, "0 to 0.3 eV": 0.6, "0 to 1.5 eV": 0.86}, "shares_at_the_fermi_level_percent": {"Zr 4d": 62, "Ag 4d": 12, "the rest": 26}, "states_at_the_fermi_level_per_eV_per_atom_of_its_element": {"Zr 4d": 1.16, "Ag 4d": 0.054}}, "structure": {"cell": {"a": 6.614, "c": 4.106}, "sites": [["Zr", "2a", 0, 0, 0], ["Ag", "8h", 0.2, 0.3987, 0]], "relaxed_in": "r²SCAN", "starting_structure": "a calculated one from the Alexandria database"}, "ground_state": {"method": "r²SCAN", "program": "our DFT code", "energy_above_hull_meV_per_atom": 28, "magnetic_order": "none"}, "notes_on_the_results": {"notes": ["Within 1.5 eV of the Fermi level the density of states, per eV and atom and averaged over about 0.1 eV, is highest (1.14) at +1.35 eV. Within 1.5 eV of the Fermi level it is lowest (0.15) at −0.30 eV.", "The remaining notes are on the crystal's structure and ground state.", "Another structure of this formula, one built by analogy with a form of ZrAu₄, in space group Pnma, lies 14 meV per atom below the crystal."]}, "run_times": {"this_property": ["Our DFT code, r²SCAN single point with density of states (5 atoms, 10×10×10 k-mesh, 19×19×19 k-mesh for the density of states): 18 s on 16 vCPUs (AMD EPYC)."]}}